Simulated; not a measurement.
{"formula": "SnS", "space_group": "Cmcm", "property": "vacancy", "of": {"defect": "Sn vacancy", "charge": 0}, "method": {"name": "r²SCAN+rVV10 supercell, relaxed in a fixed cell", "program": "dft", "known_error": "In 25 pure metals the vacancy's energy was 0.3 eV from the measured one on average and up to 1.1 eV off, and five vacancies other than O's in compounds with a gap were 0.2 to 1.1 eV too low; no alloy or metallic compound was checked, and of magnetic compounds only two oxides, whose O vacancies were 0.3 and 0.9 eV too high."}, "notes": ["It is in a supercell of 60 atoms that repeats every 10.9 Å.", "This functional tends to spread holes that may really be localised, with a distortion and a deep level, and no starting structure was made to localise a single one.", "Only the neutral defect was calculated, though in a crystal with a gap a charged one may cost less.", "The values leave out spin–orbit coupling."], "caution": "Some of these results are doubtful; see the notes after them.", "values": {"formation_energy_with_its_atom_put_in_its_element_eV": 1.83, "the_same_with_no_atom_moved_eV": 2.61, "element_as": "grey Sn (space group Fd-3m)", "change_of_net_moment_muB": 0.0}, "structure": {"cell": {"a": 3.718, "b": 11.409, "c": 5.657}, "sites": [["Sn", "4c", 0, 0.1469, 0.25], ["S", "4c", 0, 0.8034, 0.25]], "relaxed_in": "r²SCAN+rVV10", "starting_structure": "a calculated one from the Materials Project"}, "ground_state": {"method": "r²SCAN+rVV10", "program": "dft", "energy_above_hull_meV_per_atom": 112, "magnetic_order": "none"}, "notes_on_the_results": {"notes": ["Relaxing moves the nearest atoms: 4 S by between 0.80 Å inwards and 0.30 Å outwards. That counts only the distance from the site, and the whole move is up to 1.41 Å. Further out, 2 Sn move by 0.9 Å.", "The crystal's gap in r²SCAN+rVV10 is 0.85 eV, and the vacancy leaves 2.0 holes in the valence band or near it. Electrons or holes crowd the band of so small a cell, and an estimate of that, 0.13 eV, has been taken off the energy. Even so, the vacancy's energy can lie 0.5 eV from a lone one's.", "A learned potential (PET-OMat) gave DFT its first guess. It also pushed the atoms around this vacancy to look for other minima, and the lowest that it reached in that way led DFT to the form that counts. Such a search can miss a still lower one. Two further starting structures for DFT had a new bond between two of the vacancy's anions. Those gave no clearly lower form. Also relaxed: the same site from its first guess, 0.03 eV higher (its largest move is S's 0.59 Å); the same site from a starting structure with bonded anions, 0.03 eV higher, but 0.10 eV lower without our estimates for crowded bands (its largest move is S's 1.16 Å and its shortest new contact is S–S at 2.10 Å); the same site from a starting structure with bonded anions, 0.88 eV higher (its largest move is S's 0.98 Å and its shortest new contact is S–S at 2.11 Å). A hybrid might put the form with bonded anions lowest, since a functional without exact exchange favours holes that are spread out. HSE with 34.5% exact exchange and spin–orbit coupling puts the Te–Te pair of CdTe's Cd vacancy 0.52 eV under the tetrahedral form (Kavanagh et al., arXiv:2103.00984).", "The crystal lies above a mixture that has elemental Sn, so Sn's chemical potential in it may be above the element's, which would raise the energy by as much.", "The remaining notes are on the crystal's structure and ground state.", "The crystal lies 112 meV per atom above another structure of this formula, a measured one (COD 8104281) in space group Pnma.", "At its size, the gap in r²SCAN+rVV10 is typically 20 to 40% too narrow, by our tests, and can be under half the real one."]}, "run_times": {"this_property": ["The learned potential PET-OMat, relaxations of a supercell with a vacancy (59 atoms, 1 defect position): 96 s on 16 vCPUs (AMD EPYC).", "r²SCAN+rVV10 relaxation in a fixed cell, 6 runs (8 k-points): from 42 s (59 atoms, 8 steps) to 1.7 min (59 atoms, 13 steps) on 16 vCPUs (AMD EPYC), summing to 6.7 min.", "r²SCAN+rVV10 single point, 14 runs (59 atoms): from 24 s (8 k-points) to 61 s (8 k-points, spin-polarised) on 16 vCPUs, summing to 9.8 min.", "r²SCAN+rVV10 single point (4 atoms, 360 k-points): 8 s on 4 vCPUs (AMD EPYC).", "Together these used 4.9 vCPU-hours.", "Its runs, timed or not, include those on the perfect crystal, but not any shared ones behind its element's energy."]}}